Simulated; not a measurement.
{"formula": "NiSO4", "space_group": "Pnma", "property": "magnetic ordering temperature, exchange couplings and magnons", "method": {"name": "r²SCAN+U (U = 2.4 eV on Ni) fit to collinear orders' energies, with a classical Monte Carlo", "program": "The DFT code and UppASD 6.0.2", "known_error": "On oxides and fluorides with a U it was mostly too low, and came within a quarter of the measured ordering temperature for 7 of 9 in our first test but only 1 of 11 in a second, where it gave 0.1 to 2 times the measured one, and it was far too high for a ferromagnetic iodide."}, "notes": ["The couplings are from the energies of collinear orders, with the relaxed crystal held. 15 runs were made, in cells of up to 48 atoms. The k-meshes have 18 to 36 points.", "The magnons are from linear spin-wave theory without anisotropy.", "The Curie–Weiss temperature is much rougher than an ordering temperature, and can have the wrong sign where couplings compete.", "A coupling's neighbours are the number of such pairs that an atom of its first site has, on average.", "With the same couplings, quantum spins S would have mean-field and Curie–Weiss temperatures (S + 1)/S times as large as these classical ones.", "With a U the couplings and magnons may still be too strong. Classical spins order too low, which can hide that in the temperature.", "The remaining notes are on the crystal's structure and ground state.", "In our tests on oxides of divalent Mn or Ni, the gap in r²SCAN with a U was mostly too narrow, by up to 1.8 eV.", "r²SCAN+U can choose the wrong magnetic order, or give one to a crystal that really has none."], "values": {"neel_temperature_K": 21, "mean_field_temperature_K": 27, "curie_weiss_temperature_K": -30, "model_keeps_the_order": true, "magnon_bandwidth_meV": 7.5, "fastest_magnon_speed_km_per_s": 4.3, "slowest_magnon_speed_km_per_s": 3.4, "mean_spins_with_what_they_induce_μB": {"Ni": 2.0}, "chief_couplings": [{"pair": "Ni–Ni", "distance_Å": 3.25, "neighbours": 2, "spins": "opposed", "J_meV": 0.24}, {"pair": "Ni–Ni", "distance_Å": 4.73, "neighbours": 2, "spins": "parallel", "J_meV": -0.1}, {"pair": "Ni–Ni", "distance_Å": 4.9, "neighbours": 4, "spins": "parallel", "J_meV": -0.05}, {"pair": "Ni–Ni", "distance_Å": 5.75, "neighbours": 4, "spins": "opposed", "J_meV": -1.03}, {"pair": "Ni–Ni", "distance_Å": 5.88, "neighbours": 4, "spins": "opposed", "J_meV": -1.01}, {"pair": "Ni–Ni", "distance_Å": 5.88, "neighbours": 4, "spins": "opposed", "J_meV": 0.05}]}, "measured": ["Measured on NiSO4 (Cmcm): Curie-Weiss temperature -79 K (Curie-Weiss fit to paramagnetic susceptibility).", "Measured on NiSO4 (Cmcm): Curie-Weiss temperature -79 K (magnetic susceptibility).", "Measured on NiSO4 (orthorhombic, Cmcm): Curie-Weiss temperature -82 K.", "Measured on NiSO4 (Cmcm): Néel temperature 37.21 K (magnetic susceptibility).", "Measured on NiSO4 (CrVO4 type, Cmcm): Néel temperature 37 K."], "structure": {"cell": {"a": 8.58, "b": 6.508, "c": 4.735}, "sites": [["Ni", "4a", 0, 0, 0], ["S", "4c", 0.1782, 0.25, 0.4775], ["O", "4c", 0.1262, 0.25, 0.7787], ["O", "4c", 0.3537, 0.25, 0.4557], ["O", "8d", 0.1245, 0.0614, 0.3421]], "relaxed_in": "r²SCAN+U (U = 2.4 eV on Ni)", "starting_structure": "a guess, made by putting other elements into another crystal's structure, and relaxing or resizing it with learned potentials"}, "ground_state": {"method": "r²SCAN+U", "program": "dft", "energy_above_hull_meV_per_atom": 8, "magnetic_order": "antiferromagnetic"}, "notes_on_the_results": {"notes": ["They are fitted to E = −Σ J e·e over pairs of unit vectors, so a positive J favours parallel spins. There are 7 couplings, out to 6.5 Å, which take in those of longer bonds. Of the couplings, 1 is too small to tell from none, and taken as none. The fit misses the energies by 0.01 meV per spin, where those energies span 7.5 meV per spin.", "All of one atom's couplings add up to: Ni +7.10 meV. In such a sum each counts as positive where it favours this order. In the model, parallel spins lie 7.5 meV per spin above this order, with the structure held.", "In the model this order is stable against every small turn, so no spiral, canting or other order lies lower.", "The remaining notes are on the crystal's structure and ground state.", "The crystal lies 8 meV per atom above another structure of this formula, a measured one (COD 2310561) in space group Cmcm."]}, "run_times": {"this_property": ["r²SCAN+U single point, 4 runs (24 atoms, 36 k-points, spin-polarised): 17 to 23 s each on 4 vCPUs (Intel Xeon), summing to 79 s.", "r²SCAN+U single point, 11 runs (48 atoms, spin-polarised): from 10 s to 28 s (both of those: 24 k-points) on 16 vCPUs, summing to 3.1 min.", "UppASD, classical Heisenberg Monte Carlo temperature scan with the model's ground state and spin waves (4 spins and 40 couplings per cell, supercells of some thousands of spins): 24 s on 16 vCPUs (AMD EPYC).", "Together these used 61 vCPU-minutes."]}}